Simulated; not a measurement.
{"formula": "Li4MnTaO6", "space_group": "C2", "property": "relaxed structure and formation energy", "method": {"name": "r²SCAN+U (U = 1.7 eV on Mn)", "program": "dft", "known_error": "On oxides and halides with a U in our tests, it missed measured formation enthalpies by 0.03 eV per atom and volumes by 1% on average. Its competing phases and elements may have used any of our builds. Put on one zero, their energies agreed within 0.13 meV per atom in nine of ten, but about one magnetic run in fifty ended in another state."}, "notes": ["A learned potential took the relaxation's first steps, and DFT finished it. No distortion of lower symmetry was looked for, except any that an order of spins or orbitals brings, so the crystal may be unstable against one.", "The values with spin–orbit coupling rest on a further run, with no atom moved and the spins started along c. All the others leave it out.", "The hull is built from a list of measured and predicted phases of these elements, in the same method. Most of those were relaxed by a learned potential and then loosely by DFT, which in a few left the potential's cell as it was.", "The energies of the metals with a U, and of O₂, F₂ and Cl₂, each have a shift that is fitted to measured formation enthalpies.", "A label such as Li1 counts that element's sites, in the structure's order.", "The formation energy is relative to bcc Li, Mn's fitted energy, bcc Ta and O₂'s fitted energy.", "Our list of phases has no other structure of this formula, so none was compared.", "In our tests on oxides, the gap in r²SCAN with a U missed measured ones by 0.5 eV on average, and was about as often too wide as too narrow.", "r²SCAN+U can choose the wrong magnetic order, or give one to a crystal that really has none."], "caution": "Some of these results are doubtful; see the notes after them.", "values": {"formation_energy_eV_per_atom": -2.55, "energy_above_hull_meV_per_atom": 32, "band_gap_eV": 1.21, "gap_is_direct": false, "least_direct_gap_eV": 1.35, "density_g_per_cm3": 5.4, "volume_Å3_per_atom": 9.22, "magnetic_order": "ferromagnetic", "kind_of_order_is_decided_in_this_method": false, "net_moment_μB_per_formula_unit": 4.0, "formation_energy_with_spin_orbit_eV_per_atom": -2.549, "band_gap_with_spin_orbit_eV": 1.21, "dimensions_of_bonding": 3, "is_polar": true, "nearest_neighbours_Å": {"Mn–O": 1.91, "Ta–O": 1.97, "Li–O": 2.03}, "neighbours": {"Li1, Li3 and Li4": "6 O at 2.03 to 2.21 Å [LiO₆ octahedron, angles 84 to 98°]", "Li2": "6 O (4 at 2.15 and 2 at 2.22 Å) [LiO₆ octahedron, angles 82 to 95°]", "Mn": "6 O (2 at 1.91, 2 at 2.05 and 2 at 2.13 Å) [MnO₆ octahedron, uneven bonds, angles 82 to 94°]", "Ta": "6 O (4 at 1.97 and 2 at 2.05 Å) [TaO₆ octahedron, angles 83 to 94°]", "O1, O2 and O3": "1 Ta at 1.97 to 2.05 Å, 1 Mn at 1.91 to 2.13 Å and 4 Li at 2.03 to 2.22 Å"}, "shortest_distances_of_other_pairs_Å": {"Li–Li": 2.85, "Li–Ta": 2.93, "Li–Mn": 2.95, "Mn–Ta": 2.96}, "lowest_mixture_of_other_formulas": [{"formula": "Li3TaO4", "space_group": "C2/c", "share_of_atoms": 0.667, "formation_energy_eV_per_atom": -2.784, "structure_is_from": "the Materials Project"}, {"formula": "LiMnO2", "space_group": "P2_1/c", "share_of_atoms": 0.333, "formation_energy_eV_per_atom": -2.177, "structure_is_by_analogy": true}], "energy_above_that_mixture_meV_per_atom": 32}, "structure": {"cell": {"a": 5.079, "b": 9.017, "c": 5.079, "beta": 108.01}, "sites": [["Li", "2a", 0, 0, 0], ["Li", "2a", 0, 0.3158, 0], ["Li", "2a", 0, 0.6671, 0], ["Li", "2b", 0, 0.1653, 0.5], ["Mn", "2b", 0, 0.8331, 0.5], ["Ta", "2b", 0, 0.5024, 0.5], ["O", "4c", 0.2378, 0.4877, 0.2601], ["O", "4c", 0.2314, 0.6554, 0.7375], ["O", "4c", 0.2438, 0.8395, 0.2802]], "relaxed_in": "r²SCAN+U (U = 1.7 eV on Mn)", "before_relaxation": {"source": "a calculated one from the Open Quantum Materials Database", "space_group": "C2", "cell": {"a": 5.077, "b": 8.919, "c": 5.071, "beta": 108.73}, "sites": [["Li", "2a", 0, 0, 0], ["Li", "2a", 0, 0.3145, 0], ["Li", "2a", 0, 0.6664, 0], ["Li", "2b", 0, 0.1623, 0.5], ["Mn", "2b", 0, 0.8314, 0.5], ["Ta", "2b", 0, 0.5009, 0.5], ["O", "4c", 0.2363, 0.4883, 0.2574], ["O", "4c", 0.237, 0.6556, 0.741], ["O", "4c", 0.243, 0.836, 0.2762]]}}, "notes_on_the_results": {"notes": ["Through their 6 O, Li1 to Li3 each share edges with 8 Li, 2 Mn and 2 Ta, and corners with 2 Li (Li–O–Li 170 to 175°), 2 Mn and 2 Ta. Through its 6 O, Li4 shares edges with 6 Li, 3 Mn and 3 Ta, and corners with 6 Li (Li–O–Li 170 to 175°). Through its 6 O, Mn shares edges with 9 Li and 3 Ta, and corners with 6 Li. Through its 6 O, Ta shares edges with 9 Li and 3 Mn, and corners with 6 Li.", "The LiMnO₂ in the mixture lies 10 meV per atom below a measured form, which is in space group Pmmn (COD 4001898).", "The magnetic order is undecided, since the lowest states are too close to rank with confidence.", "The gap depends on the order: in r²SCAN+U and on the same k-points, another state, with opposed spins and no net moment, has a gap that is 0.23 eV wider.", "Occupations of the d shells' natural orbitals, out of 1 for each spin, with U = 1.7 eV on Mn: Mn, majority 1.00 × 3, 0.99, 0.45 and minority 0.25, 0.17, 0.09 × 2, 0.06.", "The electrons with a U may settle in several states, and this is the lowest that a search found in this cell.", "The band gap is indirect, from the zone-boundary point k = (0, 1, 0) to a point near k = (0.36, 0, −0.27). Both edges of the gap belong to the majority spin. The least direct gap within one spin lies at a point near k = (0.31, 0, −0.33). Here k is in the reciprocal axes of the conventional cell."]}, "run_times": {"relaxation_and_ground_state": ["The learned potential PET-OMat, first guess at the structure, which DFT may not use (12 atoms): 10 s on 4 vCPUs (Intel Xeon).", "r²SCAN+U single point, 13 runs (spin-polarised): from 11 s (12 atoms, 48 k-points, light settings) to 44 s (24 atoms, 48 k-points, light settings) on 4 vCPUs (Intel Xeon), summing to 5.8 min.", "r²SCAN+U single point, 7 runs (spin-polarised): from 9 s (24 atoms, 64 k-points, light settings) to 55 s (48 atoms, 96 k-points) on 16 vCPUs, summing to 2.6 min.", "r²SCAN+U search for the lowest filling of the orbitals, 2 runs (12 atoms, 3×3×3 k-mesh, spin-polarised, light settings): 11 to 15 s each on 4 vCPUs (Intel Xeon).", "r²SCAN+U relaxation (12 atoms, 100 k-points, spin-polarised, 9 steps): 15 s on 16 vCPUs (Intel Xeon).", "r²SCAN+U single point with band energies, 3 runs (12 atoms, 384 k-points, spin-polarised): from 14 s (bands at 34 k-points) to 27 s (bands at 32 k-points) on 16 vCPUs, summing to 64 s.", "r²SCAN+U single point with band energies (12 atoms, 60 k-points, bands at 18 k-points, spin-polarised): 31 s on 4 vCPUs (Intel Xeon).", "r²SCAN+U+SOC single point with band energies (12 atoms, 60 k-points, bands at 18 k-points): 15 s on 16 vCPUs (Intel Xeon).", "Together these used 95 vCPU-minutes."]}}